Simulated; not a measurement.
{"formula": "Sr11Mg2Si10", "space_group": "C2/m", "property": "surface energy and work function", "of": {"face": "(0 1 0)", "termination": "Sr11Mg2Si10, with Sr11Mg2Si10 at 2.38 Å beneath it as cut"}, "method": {"name": "r²SCAN on a slab", "program": "dft", "known_error": "In our r²SCAN tests on four faces of Fe and Ni, work functions were 0.25 to 1.0 eV too low, and Fe's mean surface energy matched measurement; other magnets' are untested."}, "notes": ["The slab was started in the crystal's magnetic order, and no other was tried at the face.", "The surface stress is rough: in our test on one face of a metal, it went from 0.8 to 1.9 N/m with the mesh and the thickness.", "The cut breaks 20.6 Sr–Si (3.21 to 3.46 Å), 8.1 Sr–Sr (3.75 to 4.15 Å), 2.9 Sr–Mg (3.49 to 3.67 Å), 1.5 Mg–Si (2.86 Å) and 0.7 Mg–Mg (3.31 Å) bonds per nm², for the two new faces together.", "The slab is bare and stoichiometric. A learned potential (PET-OMat) chose its cut and starting positions, from which r²SCAN relaxed it. A reconstruction may have been missed, and no other thickness was tried."], "caution": "The crystal's structure or ground state is in some doubt; see the notes after the results.", "values": {"surface_energy_J_per_m2": 0.9, "work_function_eV": 3.17, "tensile_surface_stress_averaged_over_directions_N_per_m": 0.4, "outer_atoms_move_out_from_slab_middle_A": {"Sr": {"least": -0.14, "greatest": 0.47}, "Si": {"least": -0.22, "greatest": -0.08}, "Mg": -0.09}}, "structure": {"cell": {"a": 19.695, "b": 4.759, "c": 14.872, "beta": 112.09}, "sites": [["Sr", "2a", 0, 0, 0], ["Sr", "4i", 0.0717, 0, 0.4424], ["Sr", "4i", 0.1441, 0, 0.7162], ["Sr", "4i", 0.294, 0, 0.6223], ["Sr", "4i", 0.3425, 0, 0.8955], ["Sr", "4i", 0.4828, 0, 0.1971], ["Mg", "4i", 0.2801, 0, 0.0828], ["Si", "4i", 0.1113, 0, 0.2366], ["Si", "4i", 0.1433, 0, 0.9297], ["Si", "4i", 0.2398, 0, 0.2532], ["Si", "4i", 0.3307, 0, 0.4205], ["Si", "4i", 0.4544, 0, 0.4163]], "relaxed_in": "r²SCAN", "starting_structure": "a calculated one from the Materials Project", "slab": {"atoms": 115, "thickness_A": 11.9, "surface_cell": {"a": 14.87, "b": 19.7, "gamma": 112.1}}}, "ground_state": {"method": "r²SCAN", "program": "dft", "energy_above_hull_meV_per_atom": 6, "magnetic_order": "ferromagnetic", "kind_of_order_is_decided_in_this_method": false}, "notes_on_the_results": {"notes": ["The remaining notes are on the crystal's structure and ground state.", "The magnetic order is undecided, since no order with opposed spins was tried. DFT often gives a metal weak moments that the real one lacks, so this one's may not be real."]}, "run_times": {"this_property": ["The learned potential PET-OMat, first guess at the structure, which DFT may not use (23 atoms): 9 s on 4 vCPUs (AMD EPYC).", "The learned potential PET-OMat, screening and relaxations of candidate slabs, 5 runs: from 9 s (at most 96 atoms) to 7.3 min (at most 96 atoms, 15 faces) on 16 vCPUs, summing to 11 min.", "r²SCAN relaxation in a fixed cell, 2 runs (92 atoms, 8 k-points, spin-polarised, cell with vacuum): 14 min (8 steps) and 18 min (6 steps) on 32 vCPUs (Intel Xeon).", "r²SCAN relaxation in a fixed cell, 4 runs (spin-polarised, cell with vacuum): from 2.0 min (23 atoms, 32 k-points, 5 steps) to 6.5 min (46 atoms, 16 k-points, 5 steps) on 16 vCPUs, summing to 17 min.", "r²SCAN single point, 2 runs (92 atoms, 24 k-points, spin-polarised, cell with vacuum): 7.6 to 10 min each on 32 vCPUs.", "r²SCAN single point, 9 runs (spin-polarised): from 1.8 min (46 atoms, 36 k-points, cell with vacuum) to 18 min (23 atoms, 552 k-points) on 16 vCPUs, summing to 42 min.", "Together these used 46 vCPU-hours.", "These runs were for 6 cuts of its faces together."]}}